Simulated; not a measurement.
{"formula": "Zr2Pd3", "space_group": "Cmcm", "property": "optical response and colour of a metal", "method": {"name": "r²SCAN", "program": "dft", "known_error": "In our tests on 21 metals, its reflectance near 633 nm missed the measured one by 4 percentage points in the median, but by 19 to 28 in copper, TiN and AuAl₂, and in an earlier test by 38 in VN."}, "notes": ["The spectrum is that of independent particles, without local fields or spin–orbit coupling. The free electrons' damping isn't calculated, but taken as 0.1 eV. The transitions between bands are smeared by 0.1 eV, and their lifetimes, which would smooth peaks and dips, are left out.", "A reflectance is a flat surface's at normal incidence, and the colour is that of its mirror reflection in daylight. They and ε are means over polarisations. The film is free-standing and has that mean ε, and the sunlight is AM1.5G. The sphere is far smaller than the wavelength, and a value for a range is a mean over photon energy. The dip is the lowest clear local minimum from 390 to 750 nm, and its place is only rough.", "The lowest plasmon is taken as the first energy at which ε₁ rises through zero with an ε₂ under 2, or under 5 if that zero is sharp. The strongest peak of energy loss can lie far higher. Over 8 eV ε₁ often grazes zero, so the plasmon can be many eV wide, and another zero could have counted. Its energy hasn't been tested against measurement."], "structure": {"cell": {"a": 14.845, "b": 4.929, "c": 4.862}, "sites": [["Zr", "8g", 0.1099, 0.2383, 0.25], ["Pd", "4c", 0, 0.7087, 0.25], ["Pd", "8g", 0.1976, 0.729, 0.25]], "relaxed_in": "r²SCAN", "starting_structure": "a calculated one from the Alexandria database"}, "values": {"unscreened_plasma_energy_of_free_electrons_eV": 3.32, "least_unscreened_plasma_energy_over_polarisations_eV": 3.04, "polarisation_of_plasmon_and_onset": "along c", "lowest_plasmon_eV": 11.42, "interband_onset_eV": null, "reflectance_percent": {"450 nm": 39, "550 nm": 36, "633 nm": 42, "650 nm": 42}, "permittivity_at_633_nm": {"ε1": 2.5, "ε2": 10}, "dip_in_reflectance": {"wavelength_nm": 540, "reflectance_percent": 36}, "interband_ε2": {"0.5 eV": 56, "0.75 eV": 50, "1 eV": 33, "1.25 eV": 20, "1.5 eV": 13, "2 eV": 9.8, "3 eV": 13, "5 eV": 13}, "colour_CIELAB": {"L*": 68, "a*": 5, "b*": -1, "C*": 5}, "sunlight_absorbed_by_an_opaque_piece_percent": 48, "daylight_through_a_10_nm_film_percent": 40, "width_of_hyperbolic_range_eV": 0.0, "absorption_of_a_small_sphere_in_water_um2_per_um3": {"400 to 700 nm": 13, "700 to 1350 nm": 8.0}, "mean_interband_ε2_from_800_to_2500_nm": 33}, "ground_state": {"method": "r²SCAN", "program": "dft", "energy_above_hull_meV_per_atom": 21, "magnetic_order": "none"}, "notes_on_the_results": {"notes": ["The free electrons' plasma energy is 3.32 eV (3.0 along a, 3.3 along b and 3.6 along c). The plasmon is given for light polarised along c, where the crystal conducts best. That polarisation's ε₁ first rises through zero at 2.09 eV, but with an ε₂ of 9.8 that is too damped to count as a plasmon. The lowest zero that is sharp, or has little loss, is the plasmon at 11.42 eV.", "Up to 8 eV, the mean ε₂ of the transitions between bands has a local peak of 17 at 3.9 eV. For light polarised along c, the ε₂ of the transitions between bands is already over 1 at 0.3 eV, the lowest energy that is looked at, so no onset is given. A clear window, in which it stays under 1 just above the plasmon, is looked for only where the plasmon lies under 5 eV.", "At 633 nm, by axis, ε is 9.0 + 8.7i along a, −0.68 + 11i along b and −0.69 + 12i along c. Depending on the polarisation, it reflects 35% along a, 44% along b and 46% along c, a contrast of 12 points by the unrounded values.", "Between 0.5 and 5 eV, a small sphere of it in water absorbs with its most prominent peak at 2.08 eV, where its cross-section for each volume is 16 μm² per μm³ and ε is 0.54 + 8.5i for the polarisation that absorbs most. By 5 eV that cross-section has risen further, to 40. The sphere's plasmon needs ε₁ near −3.5 and a small ε₂.", "From 1.40 eV to 2.08 eV, ε₁ is negative for one polarisation and positive for another, and that is the widest of several such stretches. But to count as hyperbolic it has to be larger in size than ε₂ in both, and no such range is 0.05 eV wide. Within that stretch it comes nearest at 1.62 eV, where ε is 4.1 + 10i along a, −5.0 + 13i along b and −3.8 + 14i along c."]}, "run_times": {"this_property": ["r²SCAN single point with independent-particle optics (10 atoms, 324 k-points, 182 bands, k·p interpolation between the k-points): 2.3 min on 4 vCPUs (AMD EPYC)."]}}